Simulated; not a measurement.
{"series": "W in the voids of amorphous W–N", "what_changes": "the share of N", "about": "These values are gathered from the members' own records, and the series may have further members that aren't given here. A pair of members is compared in the methods that have both. The methods disagree on it if two put it in opposite orders, each by more than any stated margin, and it's otherwise too close to tell if one is within that margin. Signs are counted likewise. A percentage is null where the mean size is within the margin. Agreement between methods doesn't show that they're right.", "quantities": [{"quantity": "the mean solution energy of an extra atom that was put into a void, against its element, in eV", "methods_and_checks": ["Plane-wave PAW DFT, on paths that a learned potential proposed, in cells of 100 to 120 atoms that learned potentials quenched. The other methods are single points on them, and PBEsol's and RPBE's are scaled to their own volumes. This missed its check. It rests on three loose measurements of Cu's activation energy, with a mark of 25% on average. The last probably includes the energy of solution, and our mean top over the element is 58% under it. We found no value that we could use for amorphous Ta–N, Ta–Si–N, Ti–Si–N, W–N or a carbide. In 32 scored cases in metallic glasses the same barrier was on average 53% off, and too low in all. So these single hops' barriers and rates shouldn't be taken for those of long-range diffusion. No solution energy was checked. Sites differ, so in nitrides and carbides a case's mean solution energy has a standard error of about 0.24 eV (34% of its typical size), and its mean barrier one of 0.23 eV (18%). In other hosts those are 0.16 eV (26%) and 0.18 eV (16%)."], "members": [{"member": "amorphous W₄N", "note": "In 1 of 6 places it took a host atom's site. Its record has doubts on 1 of 6 places.", "r²SCAN": 1.23, "PBEsol": 1.16, "RPBE": 1.18}, {"member": "amorphous W₂N", "note": "In 1 of 6 places it took a host atom's site. Its record has doubts on 1 of 6 places.", "r²SCAN": 0.58, "PBEsol": 0.27, "RPBE": 0.61}, {"member": "amorphous WN", "r²SCAN": 0.59, "PBEsol": 0.14, "RPBE": 0.8}], "agreement": {"margin": 0.05, "all methods": {"on_each_member's_sign": {"agree": 3, "disagree": 0}, "on_each_pair's_order": {"agree": 2, "disagree": 1}}, "PBEsol against r²SCAN": {"on_each_member's_sign": {"agree": 3, "disagree": 0}, "on_each_pair's_order": {"agree": 2, "disagree": 0, "too_close_to_tell": 1}, "mean_difference": -0.277, "mean_absolute_difference_as_percent_of_the_mean_size": 34.6, "mean_absolute_difference_in_changes_between_members_as_percent_of_their_mean_size": 58.5}, "RPBE against r²SCAN": {"on_each_member's_sign": {"agree": 3, "disagree": 0}, "on_each_pair's_order": {"agree": 2, "disagree": 0, "too_close_to_tell": 1}, "mean_difference": 0.0633, "mean_absolute_difference_as_percent_of_the_mean_size": 12.1, "mean_absolute_difference_in_changes_between_members_as_percent_of_their_mean_size": 40.0}}}, {"quantity": "the mean barrier of the lowest single hop that was found from where it came to rest, in eV", "methods_and_checks": ["Plane-wave PAW DFT, on paths that a learned potential proposed, in cells of 100 to 120 atoms that learned potentials quenched. The other methods are single points on them, and PBEsol's and RPBE's are scaled to their own volumes. This missed its check. It rests on three loose measurements of Cu's activation energy, with a mark of 25% on average. The last probably includes the energy of solution, and our mean top over the element is 58% under it. We found no value that we could use for amorphous Ta–N, Ta–Si–N, Ti–Si–N, W–N or a carbide. In 32 scored cases in metallic glasses the same barrier was on average 53% off, and too low in all. So these single hops' barriers and rates shouldn't be taken for those of long-range diffusion. No solution energy was checked. Sites differ, so in nitrides and carbides a case's mean solution energy has a standard error of about 0.24 eV (34% of its typical size), and its mean barrier one of 0.23 eV (18%). In other hosts those are 0.16 eV (26%) and 0.18 eV (16%)."], "members": [{"member": "amorphous W₄N", "note": "In 1 of 6 places it took a host atom's site. Its record has doubts on 1 of 6 places.", "r²SCAN": 2.04, "PBEsol": 1.95, "RPBE": 1.92}, {"member": "amorphous W₂N", "note": "In 1 of 6 places it took a host atom's site. Its record has doubts on 1 of 6 places.", "r²SCAN": 1.53, "PBEsol": 1.48, "RPBE": 1.44}, {"member": "amorphous WN", "r²SCAN": 1.53, "PBEsol": 1.38, "RPBE": 1.41}], "agreement": {"margin": 0.05, "all methods": {"on_each_member's_sign": {"agree": 3, "disagree": 0}, "on_each_pair's_order": {"agree": 2, "disagree": 0, "too_close_to_tell": 1}}, "PBEsol against r²SCAN": {"on_each_member's_sign": {"agree": 3, "disagree": 0}, "on_each_pair's_order": {"agree": 2, "disagree": 0, "too_close_to_tell": 1}, "mean_difference": -0.0967, "mean_absolute_difference_as_percent_of_the_mean_size": 5.7, "mean_absolute_difference_in_changes_between_members_as_percent_of_their_mean_size": 19.6}, "RPBE against r²SCAN": {"on_each_member's_sign": {"agree": 3, "disagree": 0}, "on_each_pair's_order": {"agree": 2, "disagree": 0, "too_close_to_tell": 1}, "mean_difference": -0.11, "mean_absolute_difference_as_percent_of_the_mean_size": 6.5, "mean_absolute_difference_in_changes_between_members_as_percent_of_their_mean_size": 5.9}}}, {"quantity": "the mean energy at that hop's top, against the guest's element, in eV", "methods_and_checks": ["Plane-wave PAW DFT, on paths that a learned potential proposed, in cells of 100 to 120 atoms that learned potentials quenched. The other methods are single points on them, and PBEsol's and RPBE's are scaled to their own volumes. This missed its check. It rests on three loose measurements of Cu's activation energy, with a mark of 25% on average. The last probably includes the energy of solution, and our mean top over the element is 58% under it. We found no value that we could use for amorphous Ta–N, Ta–Si–N, Ti–Si–N, W–N or a carbide. In 32 scored cases in metallic glasses the same barrier was on average 53% off, and too low in all. So these single hops' barriers and rates shouldn't be taken for those of long-range diffusion. No solution energy was checked. Sites differ, so in nitrides and carbides a case's mean solution energy has a standard error of about 0.24 eV (34% of its typical size), and its mean barrier one of 0.23 eV (18%). In other hosts those are 0.16 eV (26%) and 0.18 eV (16%)."], "members": [{"member": "amorphous W₄N", "note": "In 1 of 6 places it took a host atom's site. Its record has doubts on 1 of 6 places.", "r²SCAN": 3.27, "PBEsol": 3.11, "RPBE": 3.09}, {"member": "amorphous W₂N", "note": "In 1 of 6 places it took a host atom's site. Its record has doubts on 1 of 6 places.", "r²SCAN": 2.11, "PBEsol": 1.75, "RPBE": 2.05}, {"member": "amorphous WN", "r²SCAN": 2.13, "PBEsol": 1.52, "RPBE": 2.21}], "agreement": {"margin": 0.05, "all methods": {"on_each_member's_sign": {"agree": 3, "disagree": 0}, "on_each_pair's_order": {"agree": 2, "disagree": 1}}, "PBEsol against r²SCAN": {"on_each_member's_sign": {"agree": 3, "disagree": 0}, "on_each_pair's_order": {"agree": 2, "disagree": 0, "too_close_to_tell": 1}, "mean_difference": -0.377, "mean_absolute_difference_as_percent_of_the_mean_size": 15.0, "mean_absolute_difference_in_changes_between_members_as_percent_of_their_mean_size": 38.8}, "RPBE against r²SCAN": {"on_each_member's_sign": {"agree": 3, "disagree": 0}, "on_each_pair's_order": {"agree": 2, "disagree": 0, "too_close_to_tell": 1}, "mean_difference": -0.0533, "mean_absolute_difference_as_percent_of_the_mean_size": 4.3, "mean_absolute_difference_in_changes_between_members_as_percent_of_their_mean_size": 22.4}}}]}